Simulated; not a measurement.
{"formula": "Ca2YNbO6", "space_group": "C2/m", "property": "spin–orbit splittings at the band edges", "method": {"name": "r²SCAN with spin–orbit coupling", "program": "dft", "known_error": "In our tests on 11 semiconductors with no atom heavier than tellurium, r²SCAN's split-off energies were typically 5% under the measured ones (in Carrier and Wei, arXiv:cond-mat/0403409), while its gaps are usually too narrow, and its spin splittings have had only one test against measurement (Sakano et al., arXiv:1205.3005)."}, "notes": ["The bands, and so the gap, were made self-consistent with spin–orbit coupling, with no atom moved.", "The crystal has an inversion, which with time reversal keeps every level twofold, so no band's spins are split.", "The remaining notes are on the crystal's structure and ground state.", "In a wide-gap oxide of Ti, V, Nb, Ta, Mo or W, the gap in r²SCAN is typically 0 to 15% below the measured edge of absorption, by our tests."], "caution": "The crystal's structure or ground state is in some doubt; see the notes after the results.", "structure": {"cell": {"a": 9.787, "b": 5.775, "c": 5.695, "beta": 124.26}, "sites": [["Ca", "4i", 0.2479, 0, 0.7188], ["Y", "2a", 0, 0, 0], ["Nb", "2d", 0, 0.5, 0.5], ["O", "4i", 0.2697, 0, 0.1468], ["O", "8j", 0.0693, 0.2605, 0.336]], "relaxed_in": "r²SCAN", "starting_structure": "a calculated one from the Alexandria database"}, "values": {"r²SCAN_gap_without_the_coupling_eV": 3.78, "r²SCAN_gap_with_the_coupling_eV": 3.77, "valence_top_at": "Γ", "conduction_bottom_at": "Γ", "valence_spin_splitting_meV": 0, "valence_spin_splitting_coefficient_α_eV_Å": 0, "conduction_spin_splitting_meV": 0, "conduction_spin_splitting_coefficient_α_eV_Å": 0}, "ground_state": {"method": "r²SCAN", "program": "dft", "energy_above_hull_meV_per_atom": 41, "magnetic_order": "none"}, "notes_on_the_results": {"notes": ["Without the coupling, neither edge is a threefold level that lies clear of the other bands, so no split-off energy is given.", "The remaining notes are on the crystal's structure and ground state.", "Another structure of this formula, one from the Materials Project in space group P2_1/c, lies 31 meV per atom below the crystal."]}, "run_times": {"this_property": ["r²SCAN+SOC single point with band energies (10 atoms, 4×4×4 k-mesh, with a search for the band edges over many further k-points): 9 s on 16 vCPUs (AMD EPYC)."]}}